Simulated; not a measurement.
{"material": "amorphous Ca₀.₅Si₀.₅O₁.₂₉N₀.₁₄ on 4H-SiC", "family": "amorphous insulators on GaN and silicon carbide", "design": {"channel": "4H-SiC", "host": "Si", "guest": "Ca", "share": 0.5, "nitrogen": 0.1}, "what": "one periodic stack of amorphous Ca₀.₅Si₀.₅O₁.₂₉N₀.₁₄ and 4H-SiC(0001), with two interfaces", "formula": "Ca23C120H24N8O69Si143", "method": "Quenched from the melt with the learned potential PET-MAD, and partly relaxed in r²SCAN with the channel's inner planes held. The barriers use this stack's line-up, HSE06 edges for the channel, and dielectric-dependent PBE0 edges for the vibrating glass. The channel is two mirrored halves, whose backs are capped with hydrogen and face each other across a gap.", "check_against_measurements": {"summary": "Barriers for holes were compared with 18 photoemission values from three groups, mostly of simple oxides on GaN. A change of insulator within one group's values was 0.63 eV off, against 1.03 eV for predicting no change, but among the metal oxides alone it was hardly better than predicting no change. Barriers for electrons failed the same check (1.6 eV off, no better than no change), and oxynitrides, the interface's own dipole and the other properties are unchecked.", "properties": {"barrier for holes": {"bar": "missed, with an error in a change of 0.63 eV, where 0.5 was allowed and predicting no change gives 1.03", "least_change_taken_as_resolved": "0.65 eV"}}, "failed": {"barrier for electrons": "an error in a change of 1.63 eV, against a bar of 0.50 and 1.60 for predicting no change"}}, "known_limit": "Against 12 measured cases on GaN and SiC, ten of this method's conduction edges were within about 0.8 eV, as often high as low. MgO's was about 3 eV too low, and that of an oxide of Al and Ti 1.5 eV too high. So a change in the barrier for electrons between insulators was no better than predicting none.", "caveats": ["By our own rule, a cell is partly crystallised if its cations' strongest Bragg peak is over half a perfect crystal's. Glassy ones have 0.15 to 0.4 of it, and some lie between.", "The hybrid's gaps of these glasses can miss those of real films by about 2 eV either way. Silica's is 9.9 eV against a measured 8.9 (Afanas'ev and Stesmans, 2000), and MgO's barriers on GaN are 2.3 eV for holes and 0.1 for electrons, against a measured 1.2 and 2.8 (Supardan and colleagues, 2019)."], "against_photoemission": "This very pair wasn't compared. In the check's SiO₂ on 4H-SiC, the insulator's conduction edge over the channel's valence edge is 0.13 eV above one group's measured value, and the barrier for holes is 0.88 eV above one group's measured value. Nitrogen moves the valence edge, and this design may miss by another amount.", "quench_ps": 13.8, "partly_crystallised": false, "strongest_bragg_peak_of_the_cations": 0.206, "barriers_ev": {"electrons": 1.762, "holes": 1.79}, "r2scan_gap_at_one_k_point_ev": 2.162, "largest_force_left_ev_angstrom": 0.178, "structure_from_learned_potential": {"lattice_angstrom": [[9.228, 5.328, 0.0], [-9.228, 5.328, 0.0], [0.0, 0.0, 48.911]], "sites_fractional": [["Si", 0.0014, 0.4953, 0.5606], ["Si", 0.1638, 0.8289, 0.5627], ["Si", 0.9988, 0.9986, 0.5588], ["Si", 0.165, 0.3288, 0.5593], ["Si", 0.3307, 0.667, 0.5583], ["Si", 0.3266, 0.1645, 0.5594], ["Si", 0.4986, 0.5035, 0.5601], ["Si", 0.66, 0.8311, 0.5599], ["Si", 0.4982, 0.0072, 0.5611], ["Si", 0.6696, 0.3324, 0.5604], ["Si", 0.8312, 0.6639, 0.5615], ["Si", 0.834, 0.1666, 0.5581], ["C", 0.1636, 0.6645, 0.5478], ["C", 0.3293, 0.9982, 0.5482], ["C", 0.1636, 0.1647, 0.5456], ["C", 0.3315, 0.4986, 0.5472], ["C", 0.4975, 0.8374, 0.5475], ["C", 0.4998, 0.3341, 0.5491], ["C", 0.6654, 0.6668, 0.5475], ["C", 0.8293, 0.9959, 0.5478], ["C", 0.6664, 0.1666, 0.547], ["C", 0.8349, 0.4988, 0.5483], ["C", 0.9984, 0.8309, 0.5482], ["C", 0.0008, 0.3323, 0.5461], ["Si", 0.1656, 0.6663, 0.5089], ["Si", 0.3321, 0.9991, 0.5092], ["Si", 0.1661, 0.1662, 0.5079], ["Si", 0.333, 0.4995, 0.5085], ["Si", 0.4997, 0.8347, 0.5087], ["Si", 0.5001, 0.3338, 0.5092], ["Si", 0.6666, 0.6668, 0.5088], ["Si", 0.8323, 0.9988, 0.5086], ["Si", 0.6664, 0.1667, 0.5085], ["Si", 0.8339, 0.4998, 0.5092], ["Si", 0.0, 0.8327, 0.5092], ["Si", 0.0004, 0.3336, 0.5082], ["C", 0.1667, 0.5, 0.496], ["C", 0.3333, 0.8333, 0.496], ["C", 0.1667, 1.0, 0.496], ["C", 0.3333, 0.3333, 0.496], ["C", 0.5, 0.6667, 0.496], ["C", 0.5, 0.1667, 0.496], ["C", 0.6667, 0.5, 0.496], ["C", 0.8333, 0.8333, 0.496], ["C", 0.6667, 1.0, 0.496], ["C", 0.8333, 0.3333, 0.496], ["C", 0.0, 0.6667, 0.496], ["C", 0.0, 0.1667, 0.496], ["Si", 0.1667, 0.5, 0.4573], ["Si", 0.3333, 0.8333, 0.4573], ["Si", 0.1667, 1.0, 0.4573], ["Si", 0.3333, 0.3333, 0.4573], ["Si", 0.5, 0.6667, 0.4573], ["Si", 0.5, 0.1667, 0.4573], ["Si", 0.6667, 0.5, 0.4573], ["Si", 0.8333, 0.8333, 0.4573], ["Si", 0.6667, 1.0, 0.4573], ["Si", 0.8333, 0.3333, 0.4573], ["Si", 0.0, 0.6667, 0.4573], ["Si", 0.0, 0.1667, 0.4573], ["C", 0.1667, 0.6667, 0.4444], ["C", 0.3333, 0.0, 0.4444], ["C", 0.1667, 0.1667, 0.4444], ["C", 0.3333, 0.5, 0.4444], ["C", 0.5, 0.8333, 0.4444], ["C", 0.5, 0.3333, 0.4444], ["C", 0.6667, 0.6667, 0.4444], ["C", 0.8333, 0.0, 0.4444], ["C", 0.6667, 0.1667, 0.4444], ["C", 0.8333, 0.5, 0.4444], ["C", 0.0, 0.8333, 0.4444], ["C", 0.0, 0.3333, 0.4444], ["Si", 0.1667, 0.6667, 0.4058], ["Si", 0.3333, 0.0, 0.4058], ["Si", 0.1667, 0.1667, 0.4058], ["Si", 0.3333, 0.5, 0.4058], ["Si", 0.5, 0.8333, 0.4058], ["Si", 0.5, 0.3333, 0.4058], ["Si", 0.6667, 0.6667, 0.4058], ["Si", 0.8333, 0.0, 0.4058], ["Si", 0.6667, 0.1667, 0.4058], ["Si", 0.8333, 0.5, 0.4058], ["Si", 0.0, 0.8333, 0.4058], ["Si", 0.0, 0.3333, 0.4058], ["C", 1.0, 0.5, 0.3931], ["C", 0.1667, 0.8333, 0.3931], ["C", 0.0, 0.0, 0.3931], ["C", 0.1667, 0.3333, 0.3931], ["C", 0.3333, 0.6667, 0.3931], ["C", 0.3333, 0.1667, 0.3931], ["C", 0.5, 0.5, 0.3931], ["C", 0.6667, 0.8333, 0.3931], ["C", 0.5, 1.0, 0.3931], ["C", 0.6667, 0.3333, 0.3931], ["C", 0.8333, 0.6667, 0.3931], ["C", 0.8333, 0.1667, 0.3931], ["Si", 1.0, 0.5, 0.3544], ["Si", 0.1667, 0.8333, 0.3544], ["Si", 0.0, 0.0, 0.3544], ["Si", 0.1667, 0.3333, 0.3544], ["Si", 0.3333, 0.6667, 0.3544], ["Si", 0.3333, 0.1667, 0.3544], ["Si", 0.5, 0.5, 0.3544], ["Si", 0.6667, 0.8333, 0.3544], ["Si", 0.5, 1.0, 0.3544], ["Si", 0.6667, 0.3333, 0.3544], ["Si", 0.8333, 0.6667, 0.3544], ["Si", 0.8333, 0.1667, 0.3544], ["C", 0.1667, 0.6667, 0.3415], ["C", 0.3333, 0.0, 0.3415], ["C", 0.1667, 0.1667, 0.3415], ["C", 0.3333, 0.5, 0.3415], ["C", 0.5, 0.8333, 0.3415], ["C", 0.5, 0.3333, 0.3415], ["C", 0.6667, 0.6667, 0.3415], ["C", 0.8333, 0.0, 0.3415], ["C", 0.6667, 0.1667, 0.3415], ["C", 0.8333, 0.5, 0.3415], ["C", 0.0, 0.8333, 0.3415], ["C", 0.0, 0.3333, 0.3415], ["H", 0.1667, 0.6667, 0.3196], ["H", 0.3333, 0.0, 0.3196], ["H", 0.1667, 0.1667, 0.3196], ["H", 0.3333, 0.5, 0.3196], ["H", 0.5, 0.8333, 0.3196], ["H", 0.5, 0.3333, 0.3196], ["H", 0.6667, 0.6667, 0.3196], ["H", 0.8333, 0.0, 0.3196], ["H", 0.6667, 0.1667, 0.3196], ["H", 0.8333, 0.5, 0.3196], ["H", 0.0, 0.8333, 0.3196], ["H", 0.0, 0.3333, 0.3196], ["Si", 0.0005, 0.5039, 0.0015], ["Si", 0.1663, 0.8374, 0.9982], ["Si", 0.0003, 0.0028, 0.9975], ["Si", 0.1637, 0.3327, 0.0023], ["Si", 0.3337, 0.6732, 0.9996], ["Si", 0.3305, 0.1703, 0.9997], ["Si", 0.4942, 0.502, 0.9973], ["Si", 0.6655, 0.8355, 0.9969], ["Si", 0.4986, 0.0023, 0.0014], ["Si", 0.6668, 0.3383, 0.001], ["Si", 0.8318, 0.6695, 0.9981], ["Si", 0.8324, 0.1697, 0.0008], ["C", 0.1669, 0.6704, 0.0125], ["C", 0.3324, 0.0039, 0.0126], ["C", 0.1649, 0.1671, 0.0138], ["C", 0.3308, 0.5042, 0.0121], ["C", 0.5006, 0.8356, 0.0126], ["C", 0.4989, 0.3371, 0.0116], ["C", 0.6634, 0.6679, 0.0111], ["C", 0.832, 0.0016, 0.0112], ["C", 0.6655, 0.1692, 0.0131], ["C", 0.8335, 0.504, 0.0132], ["C", 0.9992, 0.8356, 0.0116], ["C", 0.9981, 0.3352, 0.0137], ["Si", 0.1668, 0.6675, 0.0514], ["Si", 0.3326, 0.0007, 0.0513], ["Si", 0.1661, 0.1658, 0.0517], ["Si", 0.3336, 0.5015, 0.0512], ["Si", 0.5004, 0.8332, 0.0513], ["Si", 0.4998, 0.3344, 0.051], ["Si", 0.6661, 0.6671, 0.0503], ["Si", 0.8331, 0.9997, 0.0507], ["Si", 0.6663, 0.1668, 0.0518], ["Si", 0.8334, 0.5014, 0.0516], ["Si", 0.9999, 0.8339, 0.0506], ["Si", 0.9995, 0.3333, 0.0521], ["C", 0.1667, 0.5, 0.0642], ["C", 0.3333, 0.8333, 0.0642], ["C", 0.1667, 1.0, 0.0642], ["C", 0.3333, 0.3333, 0.0642], ["C", 0.5, 0.6667, 0.0642], ["C", 0.5, 0.1667, 0.0642], ["C", 0.6667, 0.5, 0.0642], ["C", 0.8333, 0.8333, 0.0642], ["C", 0.6667, 1.0, 0.0642], ["C", 0.8333, 0.3333, 0.0642], ["C", 0.0, 0.6667, 0.0642], ["C", 0.0, 0.1667, 0.0642], ["Si", 0.1667, 0.5, 0.103], ["Si", 0.3333, 0.8333, 0.103], ["Si", 0.1667, 1.0, 0.103], ["Si", 0.3333, 0.3333, 0.103], ["Si", 0.5, 0.6667, 0.103], ["Si", 0.5, 0.1667, 0.103], ["Si", 0.6667, 0.5, 0.103], ["Si", 0.8333, 0.8333, 0.103], ["Si", 0.6667, 1.0, 0.103], ["Si", 0.8333, 0.3333, 0.103], ["Si", 0.0, 0.6667, 0.103], ["Si", 0.0, 0.1667, 0.103], ["C", 0.1667, 0.6667, 0.1159], ["C", 0.3333, 0.0, 0.1159], ["C", 0.1667, 0.1667, 0.1159], ["C", 0.3333, 0.5, 0.1159], ["C", 0.5, 0.8333, 0.1159], ["C", 0.5, 0.3333, 0.1159], ["C", 0.6667, 0.6667, 0.1159], ["C", 0.8333, 0.0, 0.1159], ["C", 0.6667, 0.1667, 0.1159], ["C", 0.8333, 0.5, 0.1159], ["C", 0.0, 0.8333, 0.1159], ["C", 0.0, 0.3333, 0.1159], ["Si", 0.1667, 0.6667, 0.1544], ["Si", 0.3333, 0.0, 0.1544], ["Si", 0.1667, 0.1667, 0.1544], ["Si", 0.3333, 0.5, 0.1544], ["Si", 0.5, 0.8333, 0.1544], ["Si", 0.5, 0.3333, 0.1544], ["Si", 0.6667, 0.6667, 0.1544], ["Si", 0.8333, 0.0, 0.1544], ["Si", 0.6667, 0.1667, 0.1544], ["Si", 0.8333, 0.5, 0.1544], ["Si", 0.0, 0.8333, 0.1544], ["Si", 0.0, 0.3333, 0.1544], ["C", 1.0, 0.5, 0.1672], ["C", 0.1667, 0.8333, 0.1672], ["C", 0.0, 0.0, 0.1672], ["C", 0.1667, 0.3333, 0.1672], ["C", 0.3333, 0.6667, 0.1672], ["C", 0.3333, 0.1667, 0.1672], ["C", 0.5, 0.5, 0.1672], ["C", 0.6667, 0.8333, 0.1672], ["C", 0.5, 1.0, 0.1672], ["C", 0.6667, 0.3333, 0.1672], ["C", 0.8333, 0.6667, 0.1672], ["C", 0.8333, 0.1667, 0.1672], ["Si", 1.0, 0.5, 0.2059], ["Si", 0.1667, 0.8333, 0.2059], ["Si", 0.0, 0.0, 0.2059], ["Si", 0.1667, 0.3333, 0.2059], ["Si", 0.3333, 0.6667, 0.2059], ["Si", 0.3333, 0.1667, 0.2059], ["Si", 0.5, 0.5, 0.2059], ["Si", 0.6667, 0.8333, 0.2059], ["Si", 0.5, 1.0, 0.2059], ["Si", 0.6667, 0.3333, 0.2059], ["Si", 0.8333, 0.6667, 0.2059], ["Si", 0.8333, 0.1667, 0.2059], ["C", 0.1667, 0.6667, 0.2188], ["C", 0.3333, 0.0, 0.2188], ["C", 0.1667, 0.1667, 0.2188], ["C", 0.3333, 0.5, 0.2188], ["C", 0.5, 0.8333, 0.2188], ["C", 0.5, 0.3333, 0.2188], ["C", 0.6667, 0.6667, 0.2188], ["C", 0.8333, 0.0, 0.2188], ["C", 0.6667, 0.1667, 0.2188], ["C", 0.8333, 0.5, 0.2188], ["C", 0.0, 0.8333, 0.2188], ["C", 0.0, 0.3333, 0.2188], ["H", 0.1667, 0.6667, 0.2407], ["H", 0.3333, 0.0, 0.2407], ["H", 0.1667, 0.1667, 0.2407], ["H", 0.3333, 0.5, 0.2407], ["H", 0.5, 0.8333, 0.2407], ["H", 0.5, 0.3333, 0.2407], ["H", 0.6667, 0.6667, 0.2407], ["H", 0.8333, 0.0, 0.2407], ["H", 0.6667, 0.1667, 0.2407], ["H", 0.8333, 0.5, 0.2407], ["H", 0.0, 0.8333, 0.2407], ["H", 0.0, 0.3333, 0.2407], ["O", 0.4811, 0.1435, 0.8314], ["N", 0.0175, 0.0209, 0.9628], ["O", 0.753, 0.7819, 0.6405], ["O", 0.3442, 0.6683, 0.5919], ["Si", 0.3207, 0.4779, 0.8761], ["O", 0.7552, 0.6788, 0.8505], ["Si", 0.9985, 0.3153, 0.6067], ["Ca", 0.3608, 0.4246, 0.7395], ["O", 0.2757, 0.0407, 0.897], ["O", 0.424, 0.5305, 0.9035], ["O", 0.4889, 0.9876, 0.9673], ["O", 0.8519, 0.1787, 0.5915], ["O", 0.027, 0.7904, 0.8144], ["O", 0.8217, 0.2934, 0.8753], ["Si", 0.7942, 0.123, 0.8682], ["O", 0.3732, 0.6085, 0.8547], ["Ca", 0.8218, 0.7974, 0.7434], ["Si", 0.7871, 0.7214, 0.6677], ["O", 0.2421, 0.6393, 0.7116], ["O", 0.2992, 0.1655, 0.5923], ["O", 0.1941, 0.2306, 0.9228], ["O", 0.0754, 0.523, 0.67], ["O", 0.509, 0.1298, 0.6922], ["Ca", 0.0585, 0.7142, 0.6941], ["Si", 0.1648, 0.1755, 0.954], ["O", 0.1506, 0.4385, 0.8865], ["O", 0.0161, 0.2316, 0.78], ["Si", 0.1598, 0.2148, 0.7761], ["Ca", 0.9927, 0.8293, 0.6218], ["Si", 0.4999, 0.0097, 0.8383], ["O", 0.8773, 0.8757, 0.7862], ["O", 0.257, 0.8476, 0.6639], ["O", 0.9759, 0.2768, 0.6377], ["Si", 0.5832, 0.1808, 0.616], ["O", 0.5806, 0.8639, 0.6921], ["O", 0.831, 0.669, 0.965], ["Si", 0.7504, 0.9459, 0.6985], ["O", 0.9748, 0.7013, 0.867], ["O", 0.631, 0.8173, 0.594], ["Ca", 0.225, 0.7068, 0.8415], ["Si", 0.0158, 0.3703, 0.8631], ["O", 0.6898, 0.3425, 0.9672], ["N", 0.7004, 0.4626, 0.8921], ["O", 0.4234, 0.9351, 0.8692], ["O", 0.3373, 0.6972, 0.9647], ["O", 0.1553, 0.973, 0.7057], ["O", 0.9112, 0.685, 0.6593], ["O", 0.1572, 0.3163, 0.9687], ["Ca", 0.6705, 0.0183, 0.9346], ["O", 0.6728, 0.2256, 0.737], ["O", 0.662, 0.8409, 0.9635], ["N", 0.1508, 0.0885, 0.7994], ["O", 0.6751, 0.3239, 0.5941], ["Si", 0.4107, 0.0124, 0.898], ["O", 0.7314, 0.9983, 0.8909], ["Ca", 0.0066, 0.8306, 0.9372], ["O", 0.3144, 0.3624, 0.7829], ["Si", 0.5301, 0.1991, 0.7224], ["Si", 0.7193, 0.3206, 0.8991], ["N", 0.1862, 0.8385, 0.9637], ["O", 0.4988, 0.5326, 0.5944], ["Si", 0.1429, 0.4828, 0.6965], ["Si", 0.6533, 0.5272, 0.7113], ["O", 0.3151, 0.1818, 0.9661], ["O", 0.4969, 0.2441, 0.6325], ["O", 0.8222, 0.7488, 0.9044], ["Ca", 0.3263, 0.0811, 0.6625], ["O", 0.043, 0.4846, 0.8407], ["Si", 0.3387, 0.8506, 0.9536], ["O", 0.8054, 0.9962, 0.7292], ["O", 0.0128, 0.4685, 0.5944], ["N", 0.5669, 0.1651, 0.9055], ["N", 0.1719, 0.1739, 0.7417], ["O", 0.8282, 0.1957, 0.9666], ["O", 0.3121, 0.3285, 0.8651], ["O", 0.9875, 0.4832, 0.9674], ["O", 0.6792, 0.1499, 0.6366], ["O", 0.0017, 0.344, 0.7105], ["Ca", 0.6488, 0.4912, 0.6243], ["O", 0.6793, 0.0538, 0.8422], ["Ca", 0.4597, 0.6295, 0.683], ["Si", 0.1587, 0.1579, 0.6078], ["O", 0.5811, 0.6136, 0.7256], ["Ca", 0.5912, 0.7947, 0.8583], ["Ca", 0.3931, 0.8889, 0.7031], ["O", 0.6418, 0.5596, 0.6767], ["Ca", 0.7812, 0.0136, 0.6317], ["N", 0.1471, 0.3052, 0.5948], ["Ca", 0.868, 0.2178, 0.7467], ["Ca", 0.8399, 0.287, 0.6722], ["Ca", 0.9215, 0.0756, 0.8151], ["Ca", 0.2623, 0.487, 0.9367], ["O", 0.0109, 0.0142, 0.5928], ["O", 0.8219, 0.653, 0.5943], ["O", 0.1002, 0.8932, 0.7586], ["Si", 0.9358, 0.7857, 0.8426], ["O", 0.5309, 0.357, 0.7179], ["O", 0.1434, 0.1043, 0.6386], ["Si", 0.2025, 0.0345, 0.7369], ["O", 0.3835, 0.8794, 0.9211], ["O", 0.2542, 0.4172, 0.6922], ["Si", 0.4847, 0.6721, 0.6071], ["Si", 0.8366, 0.3485, 0.9561], ["Ca", 0.6497, 0.6508, 0.9377], ["Ca", 0.215, 0.6811, 0.6336], ["O", 0.843, 0.0755, 0.6771], ["O", 0.8204, 0.594, 0.718], ["Ca", 0.1069, 0.109, 0.8802], ["O", 0.4717, 0.4984, 0.9644], ["N", 0.9669, 0.1959, 0.8574], ["Si", 0.045, 0.9147, 0.7903], ["O", 0.8395, 0.347, 0.9237], ["O", 0.5049, 0.0399, 0.5943], ["O", 0.378, 0.0824, 0.7392], ["O", 0.9677, 0.9453, 0.8482], ["O", 0.1578, 0.8123, 0.5955], ["Ca", 0.0764, 0.1682, 0.6965], ["Si", 0.8042, 0.6326, 0.8813], ["Ca", 0.3661, 0.2616, 0.8219], ["O", 0.4384, 0.8638, 0.821], ["O", 0.441, 0.6609, 0.638], ["O", 0.817, 0.8317, 0.6932], ["Ca", 0.4295, 0.2998, 0.9067]]}, "structure_after_r2scan": {"lattice_angstrom": [[9.228, 5.328, 0.0], [-9.228, 5.328, 0.0], [0.0, 0.0, 48.911]], "sites_fractional": [["Si", 0.003, 0.4955, 0.5607], ["Si", 0.1664, 0.8291, 0.563], ["Si", 0.9999, 0.9982, 0.5589], ["Si", 0.1662, 0.3284, 0.5596], ["Si", 0.3327, 0.6667, 0.5594], ["Si", 0.3286, 0.1643, 0.5596], ["Si", 0.5003, 0.5029, 0.5604], ["Si", 0.662, 0.8306, 0.5605], ["Si", 0.5006, 0.0068, 0.5615], ["Si", 0.6719, 0.3318, 0.5607], ["Si", 0.8319, 0.6628, 0.5618], ["Si", 0.8351, 0.1661, 0.5587], ["C", 0.166, 0.6644, 0.5481], ["C", 0.3317, 0.9985, 0.5484], ["C", 0.1652, 0.1645, 0.5458], ["C", 0.3328, 0.4986, 0.5476], ["C", 0.4989, 0.8367, 0.5481], ["C", 0.5017, 0.3338, 0.5494], ["C", 0.6667, 0.6666, 0.5477], ["C", 0.8305, 0.9959, 0.548], ["C", 0.668, 0.1661, 0.5471], ["C", 0.8362, 0.4987, 0.5483], ["C", 0.9996, 0.8304, 0.5485], ["C", 0.0016, 0.3317, 0.5463], ["Si", 0.1662, 0.6663, 0.5092], ["Si", 0.3325, 0.9991, 0.5094], ["Si", 0.1662, 0.1662, 0.5081], ["Si", 0.333, 0.4994, 0.5088], ["Si", 0.4998, 0.8345, 0.5091], ["Si", 0.5005, 0.3337, 0.5094], ["Si", 0.6669, 0.6668, 0.509], ["Si", 0.8323, 0.9986, 0.5088], ["Si", 0.6667, 0.1665, 0.5087], ["Si", 0.8342, 0.4998, 0.5093], ["Si", 0.0001, 0.8325, 0.5094], ["Si", 0.0005, 0.3334, 0.5083], ["C", 0.1667, 0.5, 0.496], ["C", 0.3333, 0.8333, 0.496], ["C", 0.1667, 1.0, 0.496], ["C", 0.3333, 0.3333, 0.496], ["C", 0.5, 0.6667, 0.496], ["C", 0.5, 0.1667, 0.496], ["C", 0.6667, 0.5, 0.496], ["C", 0.8333, 0.8333, 0.496], ["C", 0.6667, 1.0, 0.496], ["C", 0.8333, 0.3333, 0.496], ["C", 0.0, 0.6667, 0.496], ["C", 0.0, 0.1667, 0.496], ["Si", 0.1667, 0.5, 0.4573], ["Si", 0.3333, 0.8333, 0.4573], ["Si", 0.1667, 1.0, 0.4573], ["Si", 0.3333, 0.3333, 0.4573], ["Si", 0.5, 0.6667, 0.4573], ["Si", 0.5, 0.1667, 0.4573], ["Si", 0.6667, 0.5, 0.4573], ["Si", 0.8333, 0.8333, 0.4573], ["Si", 0.6667, 1.0, 0.4573], ["Si", 0.8333, 0.3333, 0.4573], ["Si", 0.0, 0.6667, 0.4573], ["Si", 0.0, 0.1667, 0.4573], ["C", 0.1667, 0.6667, 0.4444], ["C", 0.3333, 0.0, 0.4444], ["C", 0.1667, 0.1667, 0.4444], ["C", 0.3333, 0.5, 0.4444], ["C", 0.5, 0.8333, 0.4444], ["C", 0.5, 0.3333, 0.4444], ["C", 0.6667, 0.6667, 0.4444], ["C", 0.8333, 0.0, 0.4444], ["C", 0.6667, 0.1667, 0.4444], ["C", 0.8333, 0.5, 0.4444], ["C", 0.0, 0.8333, 0.4444], ["C", 0.0, 0.3333, 0.4444], ["Si", 0.1667, 0.6667, 0.4058], ["Si", 0.3333, 0.0, 0.4058], ["Si", 0.1667, 0.1667, 0.4058], ["Si", 0.3333, 0.5, 0.4058], ["Si", 0.5, 0.8333, 0.4058], ["Si", 0.5, 0.3333, 0.4058], ["Si", 0.6667, 0.6667, 0.4058], ["Si", 0.8333, 0.0, 0.4058], ["Si", 0.6667, 0.1667, 0.4058], ["Si", 0.8333, 0.5, 0.4058], ["Si", 0.0, 0.8333, 0.4058], ["Si", 0.0, 0.3333, 0.4058], ["C", 1.0, 0.5, 0.3931], ["C", 0.1667, 0.8333, 0.3931], ["C", 0.0, 0.0, 0.3931], ["C", 0.1667, 0.3333, 0.3931], ["C", 0.3333, 0.6667, 0.3931], ["C", 0.3333, 0.1667, 0.3931], ["C", 0.5, 0.5, 0.3931], ["C", 0.6667, 0.8333, 0.3931], ["C", 0.5, 1.0, 0.3931], ["C", 0.6667, 0.3333, 0.3931], ["C", 0.8333, 0.6667, 0.3931], ["C", 0.8333, 0.1667, 0.3931], ["Si", 1.0, 0.5, 0.3544], ["Si", 0.1667, 0.8333, 0.3544], ["Si", 0.0, 0.0, 0.3544], ["Si", 0.1667, 0.3333, 0.3544], ["Si", 0.3333, 0.6667, 0.3544], ["Si", 0.3333, 0.1667, 0.3544], ["Si", 0.5, 0.5, 0.3544], ["Si", 0.6667, 0.8333, 0.3544], ["Si", 0.5, 1.0, 0.3544], ["Si", 0.6667, 0.3333, 0.3544], ["Si", 0.8333, 0.6667, 0.3544], ["Si", 0.8333, 0.1667, 0.3544], ["C", 0.1667, 0.6667, 0.3415], ["C", 0.3333, 0.0, 0.3415], ["C", 0.1667, 0.1667, 0.3415], ["C", 0.3333, 0.5, 0.3415], ["C", 0.5, 0.8333, 0.3415], ["C", 0.5, 0.3333, 0.3415], ["C", 0.6667, 0.6667, 0.3415], ["C", 0.8333, 0.0, 0.3415], ["C", 0.6667, 0.1667, 0.3415], ["C", 0.8333, 0.5, 0.3415], ["C", 0.0, 0.8333, 0.3415], ["C", 0.0, 0.3333, 0.3415], ["H", 0.1667, 0.6667, 0.3196], ["H", 0.3333, 0.0, 0.3196], ["H", 0.1667, 0.1667, 0.3196], ["H", 0.3333, 0.5, 0.3196], ["H", 0.5, 0.8333, 0.3196], ["H", 0.5, 0.3333, 0.3196], ["H", 0.6667, 0.6667, 0.3196], ["H", 0.8333, 0.0, 0.3196], ["H", 0.6667, 0.1667, 0.3196], ["H", 0.8333, 0.5, 0.3196], ["H", 0.0, 0.8333, 0.3196], ["H", 0.0, 0.3333, 0.3196], ["Si", 0.0013, 0.5019, 0.0018], ["Si", 0.1679, 0.8353, 0.998], ["Si", 0.0009, 0.0003, 0.9977], ["Si", 0.1641, 0.3304, 0.0021], ["Si", 0.3341, 0.671, 0.9999], ["Si", 0.332, 0.1684, 1.0], ["Si", 0.495, 0.4994, 0.998], ["Si", 0.666, 0.8339, 0.9976], ["Si", 0.4991, 0.0, 0.0012], ["Si", 0.6687, 0.3361, 0.0007], ["Si", 0.8336, 0.6679, 0.9984], ["Si", 0.8333, 0.1677, 0.0016], ["C", 0.1674, 0.6686, 0.0126], ["C", 0.3333, 0.0023, 0.0125], ["C", 0.166, 0.1657, 0.0138], ["C", 0.3309, 0.5019, 0.0122], ["C", 0.5008, 0.8339, 0.0128], ["C", 0.5006, 0.3349, 0.0117], ["C", 0.6647, 0.6663, 0.0113], ["C", 0.8332, 0.0001, 0.0116], ["C", 0.6655, 0.167, 0.0132], ["C", 0.834, 0.5022, 0.0132], ["C", 0.0006, 0.834, 0.0116], ["C", 0.9996, 0.3338, 0.0139], ["Si", 0.1667, 0.6672, 0.0513], ["Si", 0.3326, 0.0003, 0.0512], ["Si", 0.1661, 0.1655, 0.0517], ["Si", 0.3332, 0.501, 0.0512], ["Si", 0.5003, 0.8329, 0.0513], ["Si", 0.5003, 0.3338, 0.051], ["Si", 0.6662, 0.6667, 0.0504], ["Si", 0.8333, 0.9994, 0.0508], ["Si", 0.6659, 0.1663, 0.0518], ["Si", 0.8333, 0.501, 0.0515], ["Si", 0.0003, 0.8336, 0.0505], ["Si", 1.0, 0.3331, 0.0521], ["C", 0.1667, 0.5, 0.0642], ["C", 0.3333, 0.8333, 0.0642], ["C", 0.1667, 1.0, 0.0642], ["C", 0.3333, 0.3333, 0.0642], ["C", 0.5, 0.6667, 0.0642], ["C", 0.5, 0.1667, 0.0642], ["C", 0.6667, 0.5, 0.0642], ["C", 0.8333, 0.8333, 0.0642], ["C", 0.6667, 1.0, 0.0642], ["C", 0.8333, 0.3333, 0.0642], ["C", 0.0, 0.6667, 0.0642], ["C", 0.0, 0.1667, 0.0642], ["Si", 0.1667, 0.5, 0.103], ["Si", 0.3333, 0.8333, 0.103], ["Si", 0.1667, 1.0, 0.103], ["Si", 0.3333, 0.3333, 0.103], ["Si", 0.5, 0.6667, 0.103], ["Si", 0.5, 0.1667, 0.103], ["Si", 0.6667, 0.5, 0.103], ["Si", 0.8333, 0.8333, 0.103], ["Si", 0.6667, 1.0, 0.103], ["Si", 0.8333, 0.3333, 0.103], ["Si", 0.0, 0.6667, 0.103], ["Si", 0.0, 0.1667, 0.103], ["C", 0.1667, 0.6667, 0.1159], ["C", 0.3333, 0.0, 0.1159], ["C", 0.1667, 0.1667, 0.1159], ["C", 0.3333, 0.5, 0.1159], ["C", 0.5, 0.8333, 0.1159], ["C", 0.5, 0.3333, 0.1159], ["C", 0.6667, 0.6667, 0.1159], ["C", 0.8333, 0.0, 0.1159], ["C", 0.6667, 0.1667, 0.1159], ["C", 0.8333, 0.5, 0.1159], ["C", 0.0, 0.8333, 0.1159], ["C", 0.0, 0.3333, 0.1159], ["Si", 0.1667, 0.6667, 0.1544], ["Si", 0.3333, 0.0, 0.1544], ["Si", 0.1667, 0.1667, 0.1544], ["Si", 0.3333, 0.5, 0.1544], ["Si", 0.5, 0.8333, 0.1544], ["Si", 0.5, 0.3333, 0.1544], ["Si", 0.6667, 0.6667, 0.1544], ["Si", 0.8333, 0.0, 0.1544], ["Si", 0.6667, 0.1667, 0.1544], ["Si", 0.8333, 0.5, 0.1544], ["Si", 0.0, 0.8333, 0.1544], ["Si", 0.0, 0.3333, 0.1544], ["C", 1.0, 0.5, 0.1672], ["C", 0.1667, 0.8333, 0.1672], ["C", 0.0, 0.0, 0.1672], ["C", 0.1667, 0.3333, 0.1672], ["C", 0.3333, 0.6667, 0.1672], ["C", 0.3333, 0.1667, 0.1672], ["C", 0.5, 0.5, 0.1672], ["C", 0.6667, 0.8333, 0.1672], ["C", 0.5, 1.0, 0.1672], ["C", 0.6667, 0.3333, 0.1672], ["C", 0.8333, 0.6667, 0.1672], ["C", 0.8333, 0.1667, 0.1672], ["Si", 1.0, 0.5, 0.2059], ["Si", 0.1667, 0.8333, 0.2059], ["Si", 0.0, 0.0, 0.2059], ["Si", 0.1667, 0.3333, 0.2059], ["Si", 0.3333, 0.6667, 0.2059], ["Si", 0.3333, 0.1667, 0.2059], ["Si", 0.5, 0.5, 0.2059], ["Si", 0.6667, 0.8333, 0.2059], ["Si", 0.5, 1.0, 0.2059], ["Si", 0.6667, 0.3333, 0.2059], ["Si", 0.8333, 0.6667, 0.2059], ["Si", 0.8333, 0.1667, 0.2059], ["C", 0.1667, 0.6667, 0.2188], ["C", 0.3333, 0.0, 0.2188], ["C", 0.1667, 0.1667, 0.2188], ["C", 0.3333, 0.5, 0.2188], ["C", 0.5, 0.8333, 0.2188], ["C", 0.5, 0.3333, 0.2188], ["C", 0.6667, 0.6667, 0.2188], ["C", 0.8333, 0.0, 0.2188], ["C", 0.6667, 0.1667, 0.2188], ["C", 0.8333, 0.5, 0.2188], ["C", 0.0, 0.8333, 0.2188], ["C", 0.0, 0.3333, 0.2188], ["H", 0.1667, 0.6667, 0.2407], ["H", 0.3333, 0.0, 0.2407], ["H", 0.1667, 0.1667, 0.2407], ["H", 0.3333, 0.5, 0.2407], ["H", 0.5, 0.8333, 0.2407], ["H", 0.5, 0.3333, 0.2407], ["H", 0.6667, 0.6667, 0.2407], ["H", 0.8333, 0.0, 0.2407], ["H", 0.6667, 0.1667, 0.2407], ["H", 0.8333, 0.5, 0.2407], ["H", 0.0, 0.8333, 0.2407], ["H", 0.0, 0.3333, 0.2407], ["O", 0.544, 0.1634, 0.8342], ["N", 0.0189, 0.0151, 0.9629], ["O", 0.7708, 0.7862, 0.6434], ["O", 0.3484, 0.6665, 0.5933], ["Si", 0.3744, 0.4883, 0.8779], ["O", 0.7853, 0.6494, 0.8501], ["Si", 0.0005, 0.3171, 0.6069], ["Ca", 0.4017, 0.4264, 0.7441], ["O", 0.3004, 0.0411, 0.8959], ["O", 0.4525, 0.5236, 0.9078], ["O", 0.4904, 0.9838, 0.9671], ["O", 0.854, 0.1785, 0.5922], ["O", 0.0765, 0.8018, 0.8225], ["O", 0.8383, 0.2905, 0.8747], ["Si", 0.8324, 0.1333, 0.8693], ["O", 0.4489, 0.6277, 0.8583], ["Ca", 0.8736, 0.8109, 0.7454], ["Si", 0.8153, 0.7286, 0.6697], ["O", 0.2804, 0.648, 0.7135], ["O", 0.3016, 0.1656, 0.5925], ["O", 0.2017, 0.2221, 0.9225], ["O", 0.0984, 0.5143, 0.6749], ["O", 0.4984, 0.1354, 0.6909], ["Ca", 0.0848, 0.7101, 0.6963], ["Si", 0.1653, 0.1696, 0.9538], ["O", 0.2006, 0.4534, 0.8852], ["O", 0.0464, 0.2218, 0.782], ["Si", 0.1961, 0.2127, 0.7812], ["Ca", 0.9952, 0.8273, 0.6209], ["Si", 0.5432, 0.0161, 0.8386], ["O", 0.9315, 0.8717, 0.7886], ["O", 0.2765, 0.8409, 0.6649], ["O", 0.9797, 0.2886, 0.6382], ["Si", 0.595, 0.1806, 0.6163], ["O", 0.614, 0.8758, 0.6969], ["O", 0.8355, 0.6684, 0.9653], ["Si", 0.7857, 0.9565, 0.701], ["O", 0.9944, 0.7042, 0.8759], ["O", 0.6359, 0.8151, 0.5948], ["Ca", 0.2997, 0.7124, 0.8408], ["Si", 0.07, 0.3835, 0.8616], ["O", 0.6949, 0.3396, 0.9668], ["N", 0.7128, 0.4485, 0.8955], ["O", 0.4523, 0.9343, 0.8684], ["O", 0.3384, 0.6932, 0.9649], ["O", 0.1897, 0.941, 0.7155], ["O", 0.9428, 0.6985, 0.6609], ["O", 0.1575, 0.3112, 0.9682], ["Ca", 0.6861, 0.0182, 0.9354], ["O", 0.7203, 0.2272, 0.7245], ["O", 0.6637, 0.8383, 0.9644], ["N", 0.1852, 0.0955, 0.8071], ["O", 0.684, 0.3239, 0.5944], ["Si", 0.4303, 0.0051, 0.8971], ["O", 0.7839, 0.0188, 0.8939], ["Ca", 0.0071, 0.8243, 0.937], ["O", 0.3469, 0.3652, 0.7875], ["Si", 0.5625, 0.2062, 0.72], ["Si", 0.7356, 0.3064, 0.8991], ["N", 0.1897, 0.8367, 0.9633], ["O", 0.5012, 0.5299, 0.5948], ["Si", 0.1779, 0.4856, 0.701], ["Si", 0.6896, 0.5385, 0.7144], ["O", 0.3168, 0.1789, 0.9663], ["O", 0.506, 0.244, 0.6321], ["O", 0.7952, 0.7316, 0.9021], ["Ca", 0.3334, 0.0702, 0.6587], ["O", 0.0913, 0.5006, 0.8404], ["Si", 0.3419, 0.8464, 0.953], ["O", 0.8574, 0.0137, 0.7309], ["O", 0.0158, 0.4701, 0.5944], ["N", 0.5862, 0.1507, 0.9072], ["N", 0.2182, 0.1657, 0.7478], ["O", 0.8314, 0.1924, 0.9676], ["O", 0.357, 0.336, 0.8669], ["O", 0.9895, 0.4814, 0.9679], ["O", 0.6845, 0.1468, 0.6381], ["O", 0.0433, 0.3516, 0.7174], ["Ca", 0.651, 0.4879, 0.6246], ["O", 0.7153, 0.041, 0.8443], ["Ca", 0.4889, 0.6396, 0.686], ["Si", 0.1604, 0.1566, 0.6077], ["O", 0.6179, 0.6226, 0.7294], ["Ca", 0.6882, 0.803, 0.8673], ["Ca", 0.4144, 0.898, 0.7036], ["O", 0.674, 0.5675, 0.68], ["Ca", 0.7982, 0.021, 0.6342], ["N", 0.1474, 0.3036, 0.5953], ["Ca", 0.8926, 0.2258, 0.7508], ["Ca", 0.8633, 0.2905, 0.6774], ["Ca", 0.9436, 0.0623, 0.8167], ["Ca", 0.2754, 0.4842, 0.937], ["O", 0.0122, 0.0134, 0.593], ["O", 0.8217, 0.6509, 0.5946], ["O", 0.1804, 0.9058, 0.7689], ["Si", 0.964, 0.7767, 0.8479], ["O", 0.5732, 0.3681, 0.7219], ["O", 0.1463, 0.0987, 0.6382], ["Si", 0.2562, 0.0299, 0.7439], ["O", 0.3893, 0.8691, 0.9205], ["O", 0.2892, 0.4197, 0.6973], ["Si", 0.4904, 0.6705, 0.6079], ["Si", 0.8425, 0.3444, 0.9562], ["Ca", 0.6501, 0.6481, 0.9396], ["Ca", 0.2191, 0.6672, 0.6361], ["O", 0.8751, 0.0848, 0.6793], ["O", 0.8569, 0.6036, 0.721], ["Ca", 0.1442, 0.1161, 0.8788], ["O", 0.4725, 0.4924, 0.9652], ["N", 0.0047, 0.2069, 0.8573], ["Si", 0.0981, 0.9203, 0.7968], ["O", 0.8553, 0.3363, 0.924], ["O", 0.5117, 0.0397, 0.5948], ["O", 0.4374, 0.0945, 0.7424], ["O", 0.9594, 0.9234, 0.8529], ["O", 0.1628, 0.8147, 0.5958], ["Ca", 0.1018, 0.1709, 0.7061], ["Si", 0.8123, 0.6138, 0.8835], ["Ca", 0.4193, 0.2729, 0.8251], ["O", 0.4726, 0.8863, 0.8175], ["O", 0.4556, 0.657, 0.6394], ["O", 0.849, 0.8397, 0.6954], ["Ca", 0.4497, 0.2881, 0.9131]]}, "definitions": "The barrier for holes is the channel's valence edge less the insulator's, and that for electrons is the insulator's conduction edge less the channel's. By our own rule, the glass's valence edge passes over one filled level for every 20 anions, which in oxides usually puts it 0.2 to 0.7 eV under the highest, and with nitrogen can put it further. Its conduction edge passes over up to as many empty levels that are spread over fewer than ten atoms.", "run_times": ["r²SCAN and HSE06 on the channel's crystal (8 atoms): 8 s on 16 vCPUs (Intel Xeon).", "melt, quench and vibrations of the glass with PET-MAD, 6 runs (117 atoms): 1,883 to 2,246 s each on 4 vCPUs (AMD EPYC).", "r²SCAN relaxation of the glass in the DFT code, 6 runs (117 atoms): 267 to 986 s each on 16 vCPUs (Intel Xeon).", "levels of the glass in the DFT code, once with HSE06 and twice with dielectric-dependent PBE0, 6 runs (117 atoms): 389 to 621 s each on 16 vCPUs (Intel Xeon).", "melt and quench of the insulator on the channel with PET-MAD, 10 runs (291 atoms): 505 to 1,709 s each on 16 vCPUs (AMD EPYC, Intel Xeon).", "r²SCAN relaxation of the stack in the DFT code, 10 runs (387 atoms): 194 to 575 s each on 16 vCPUs (Intel Xeon)."]}